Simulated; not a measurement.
{"material": "amorphous Ta₁O₁.₈₂N₀.₄₅ on Si", "family": "amorphous insulators on silicon, germanium and other cubic channels", "design": {"channel": "Si", "host": "Ta", "guest": null, "share": 0.1, "nitrogen": 0.2}, "what": "one periodic stack of amorphous Ta₁O₁.₈₂N₀.₄₅ and Si(001), with two interfaces", "formula": "Ta34N18O74Si88", "method": "A stack is periodic, with two abrupt interfaces on Si(001), and has no native oxide, interlayer, hydrogen or fixed charge. The insulator has just enough extra anions to take the electrons of the faces' cut bonds. The insulator was melted and quenched between the faces by the learned potential PET-MAD, with every mass set to 25 u, under restraints that keep the channel whole, its back bonds free of anions, the anions apart and the film unpolarised. Then r²SCAN relaxed it for up to about eight steps at one k-point, with the channel's inner planes held, and lined up the two sides by the potentials at their atoms. The insulator's edges are medians over 6 cells of the glass alone, which PET-MAD quenched and r²SCAN relaxed. They are from PBE0 with 1/ε∞ of exact exchange, in one snapshot of PET-MAD's zero-point and 300 K vibrations. The channel's edges are HSE06's at r²SCAN's lattice, with the valence edge raised as spin–orbit coupling raises r²SCAN's. The code is our DFT code, but for the channel's lattice and spin–orbit shift and the glass's ε∞, which are VASP's.", "check_against_measurements": {"summary": "This method failed its check, against internal photoemission from one group on 12 channels and photoemission from seven groups on silicon. Between channels, a change in the insulator's conduction edge over the channel's valence edge was 0.68 eV off (root mean square), where 0.5 was allowed and predicting no change gives 0.70. A change of insulator was 0.69 eV off for electrons, against 0.64, and 0.87 for holes, against 0.92. Without silica, both were about twice as far off as predicting no change. Against internal photoemission, the conduction edges of insulators other than silica lay 0.5 eV too low on silicon, on average, and 0.5 eV too high on germanium. Barriers for holes were 0.7 eV too high on average, and Al₂O₃'s and HfO₂'s on silicon 0.9 to 2.3 eV too high. Nine of the alloy channels weren't compared, SiGe among them. The channel's gap, which the barrier for electrons subtracts, is unchecked, as are the density, the permittivity and the bonds.", "properties": {}}, "caveats": ["The potential feels no long-range field, and it sets where the ions near the interface end up, and so the interface's dipole. Melting eight pairs again in r²SCAN moved their mean barriers by up to 0.7 eV, and the standard errors leave that out.", "A stack has a gap if r²SCAN gives it over 0.3 eV at its one k-point. The others are averaged in, and the mean is unsound if they are the majority.", "By our own rule, a cell is partly crystallised if its cations' strongest Bragg peak is over half a perfect crystal's. Glassy ones have 0.15 to 0.4 of it, and some lie between.", "The hybrid's gaps of these glasses can miss those of real films by about 2 eV either way. Silica's is 9.9 eV against a measured 8.9 (Afanas'ev and Stesmans, 2000)."], "against_photoemission": "This very pair wasn't compared. In the check's Ta₂O₅ on Si, the barrier for holes is 0.53 eV above one group's measured value. Nitrogen moves the valence edge, and this design may miss by another amount.", "this_stack": {"electron_barrier_ev": 0.271, "hole_barrier_ev": 2.789, "r2scan_gap_at_one_k_point_ev": 0.005}, "mean_of_all_stacks": {"electron_barrier_ev": 0.423, "hole_barrier_ev": 2.636, "percent_with_a_gap": 70.0}, "partly_crystallised": false, "strongest_bragg_peak_of_the_cations": 0.297, "mean_atom_of_the_channel_faces": {"bonds_to_insulator_anions": 2.0, "bonds_to_insulator_cations": 0.062, "bonds_along_the_face": 0.0, "share_with_under_four_bonds": 0.0}, "largest_force_left_ev_angstrom": 0.106, "quench_ps": 13.8, "structure_from_learned_potential": {"lattice_angstrom": [[10.88, 0.0, 0.0], [0.0, 10.88, 0.0], [0.0, 0.0, 30.991]], "sites_fractional": [["Si", 0.0089, 0.0225, 0.4369], ["Si", 0.2232, 0.2206, 0.4378], ["Si", 0.9778, 0.4841, 0.4365], ["Si", 0.2861, 0.7784, 0.4437], ["Si", 0.4884, 0.9748, 0.4396], ["Si", 0.7732, 0.2596, 0.4365], ["Si", 0.526, 0.5246, 0.4422], ["Si", 0.7157, 0.7455, 0.443], ["Si", 0.1258, 0.3754, 0.3952], ["Si", 0.3775, 0.1204, 0.3971], ["Si", 0.1279, 0.8725, 0.3992], ["Si", 0.3772, 0.6274, 0.3977], ["Si", 0.6223, 0.3728, 0.3981], ["Si", 0.8773, 0.1254, 0.3898], ["Si", 0.6184, 0.8715, 0.3914], ["Si", 0.8704, 0.6379, 0.3991], ["Si", 0.0027, 0.254, 0.3492], ["Si", 0.2493, 0.9982, 0.3526], ["Si", 0.0012, 0.7521, 0.3534], ["Si", 0.2526, 0.5016, 0.3528], ["Si", 0.4979, 0.25, 0.3529], ["Si", 0.7479, 0.9976, 0.3502], ["Si", 0.4966, 0.7452, 0.3498], ["Si", 0.7501, 0.5025, 0.3537], ["Si", 0.125, 0.125, 0.3072], ["Si", 0.375, 0.375, 0.3072], ["Si", 0.125, 0.625, 0.3072], ["Si", 0.375, 0.875, 0.3072], ["Si", 0.625, 0.125, 0.3072], ["Si", 0.875, 0.375, 0.3072], ["Si", 0.625, 0.625, 0.3072], ["Si", 0.875, 0.875, 0.3072], ["Si", 0.0, 0.0, 0.2633], ["Si", 0.25, 0.25, 0.2633], ["Si", 0.0, 0.5, 0.2633], ["Si", 0.25, 0.75, 0.2633], ["Si", 0.5, 0.0, 0.2633], ["Si", 0.75, 0.25, 0.2633], ["Si", 0.5, 0.5, 0.2633], ["Si", 0.75, 0.75, 0.2633], ["Si", 0.125, 0.375, 0.2194], ["Si", 0.375, 0.125, 0.2194], ["Si", 0.125, 0.875, 0.2194], ["Si", 0.375, 0.625, 0.2194], ["Si", 0.625, 0.375, 0.2194], ["Si", 0.875, 0.125, 0.2194], ["Si", 0.625, 0.875, 0.2194], ["Si", 0.875, 0.625, 0.2194], ["Si", 0.0, 0.25, 0.1755], ["Si", 0.25, 0.0, 0.1755], ["Si", 0.0, 0.75, 0.1755], ["Si", 0.25, 0.5, 0.1755], ["Si", 0.5, 0.25, 0.1755], ["Si", 0.75, 0.0, 0.1755], ["Si", 0.5, 0.75, 0.1755], ["Si", 0.75, 0.5, 0.1755], ["Si", 0.125, 0.125, 0.1316], ["Si", 0.375, 0.375, 0.1316], ["Si", 0.125, 0.625, 0.1316], ["Si", 0.375, 0.875, 0.1316], ["Si", 0.625, 0.125, 0.1316], ["Si", 0.875, 0.375, 0.1316], ["Si", 0.625, 0.625, 0.1316], ["Si", 0.875, 0.875, 0.1316], ["Si", 0.0056, 0.9945, 0.0904], ["Si", 0.2475, 0.2536, 0.0855], ["Si", 0.001, 0.4977, 0.0869], ["Si", 0.2502, 0.7496, 0.0871], ["Si", 0.4965, 0.0047, 0.0867], ["Si", 0.7473, 0.2496, 0.0865], ["Si", 0.5041, 0.4934, 0.0877], ["Si", 0.7557, 0.7449, 0.0904], ["Si", 0.1161, 0.3745, 0.0395], ["Si", 0.3753, 0.1324, 0.0398], ["Si", 0.1254, 0.8759, 0.0431], ["Si", 0.3726, 0.6155, 0.0465], ["Si", 0.6241, 0.3713, 0.0391], ["Si", 0.8749, 0.1123, 0.0497], ["Si", 0.6275, 0.8686, 0.0506], ["Si", 0.8745, 0.621, 0.0442], ["Si", 0.0003, 0.2179, 0.002], ["Si", 0.2224, 0.0295, 0.0001], ["Si", 0.9727, 0.772, 0.0029], ["Si", 0.2602, 0.4906, 0.9977], ["Si", 0.4704, 0.2823, 0.9918], ["Si", 0.7678, 0.9687, 0.0071], ["Si", 0.5221, 0.726, 0.0098], ["Si", 0.7352, 0.517, 0.9978], ["Ta", 0.8097, 0.4983, 0.7031], ["Ta", 0.1563, 0.0858, 0.7869], ["O", 0.4441, 0.7006, 0.7484], ["O", 0.4228, 0.0907, 0.6773], ["O", 0.7988, 0.6992, 0.9025], ["N", 0.1347, 0.3083, 0.6186], ["N", 0.757, 0.942, 0.889], ["O", 0.9526, 0.5149, 0.6589], ["O", 0.0637, 0.3807, 0.9132], ["O", 0.4527, 0.86, 0.6064], ["Ta", 0.1209, 0.5755, 0.7518], ["Ta", 0.4815, 0.3395, 0.8871], ["O", 0.894, 0.367, 0.7314], ["Ta", 0.6511, 0.616, 0.92], ["N", 0.5519, 0.4912, 0.8939], ["O", 0.7399, 0.5192, 0.6413], ["Ta", 0.9008, 0.8386, 0.9142], ["O", 0.8457, 0.5391, 0.8274], ["O", 0.403, 0.6449, 0.5654], ["O", 0.1614, 0.4716, 0.7053], ["O", 0.7547, 0.0423, 0.5579], ["Ta", 0.9061, 0.4039, 0.7948], ["O", 0.1753, 0.2107, 0.8277], ["N", 0.6454, 0.4222, 0.7103], ["O", 0.1959, 0.7727, 0.5926], ["O", 0.0454, 0.5539, 0.5882], ["O", 0.1158, 0.7232, 0.7194], ["Ta", 0.1247, 0.4666, 0.6423], ["O", 0.301, 0.8237, 0.6711], ["O", 0.0207, 0.9869, 0.5808], ["N", 0.9137, 0.9999, 0.4785], ["Ta", 0.868, 0.5675, 0.6], ["O", 0.5584, 0.7633, 0.9061], ["O", 0.2324, 0.6611, 0.7882], ["O", 0.2392, 0.4769, 0.5415], ["N", 0.2823, 0.7697, 0.9], ["O", 0.8915, 0.8053, 0.7855], ["Ta", 0.9148, 0.9628, 0.7647], ["O", 0.9401, 0.5723, 0.7551], ["N", 0.4825, 0.9924, 0.889], ["O", 0.6547, 0.2769, 0.634], ["Ta", 0.7756, 0.6637, 0.79], ["O", 0.4794, 0.4753, 0.4906], ["O", 0.1577, 0.5499, 0.8641], ["O", 0.77, 0.0095, 0.7361], ["O", 0.6471, 0.039, 0.6312], ["O", 0.1168, 0.1216, 0.4504], ["O", 0.2629, 0.5593, 0.6314], ["O", 0.0952, 0.4322, 0.7945], ["Ta", 0.5697, 0.4239, 0.6508], ["O", 0.2049, 0.1265, 0.5675], ["O", 0.7301, 0.828, 0.487], ["N", 0.8694, 0.3773, 0.4517], ["Ta", 0.1228, 0.6084, 0.522], ["N", 0.8596, 0.8636, 0.9808], ["O", 0.277, 0.988, 0.9537], ["O", 0.3802, 0.3142, 0.5645], ["O", 0.9784, 0.0755, 0.8045], ["O", 0.8641, 0.7338, 0.5985], ["Ta", 0.3956, 0.2347, 0.7162], ["Ta", 0.4291, 0.479, 0.5483], ["O", 0.5344, 0.2978, 0.8313], ["O", 0.708, 0.0609, 0.9698], ["Ta", 0.8836, 0.3572, 0.9154], ["O", 0.5982, 0.0389, 0.4694], ["O", 0.3097, 0.3554, 0.8797], ["N", 0.496, 0.6215, 0.6557], ["Ta", 0.217, 0.2853, 0.5441], ["O", 0.0265, 0.7289, 0.9551], ["N", 0.7875, 0.4809, 0.9459], ["Ta", 0.0862, 0.1309, 0.6147], ["O", 0.5109, 0.2528, 0.9415], ["O", 0.4484, 0.7973, 0.8318], ["O", 0.6283, 0.5309, 0.7918], ["O", 0.0168, 0.7479, 0.5319], ["N", 0.0203, 0.5109, 0.4897], ["N", 0.6211, 0.6265, 0.9824], ["Ta", 0.8032, 0.0937, 0.92], ["Ta", 0.3912, 0.8829, 0.9255], ["O", 0.0286, 0.7803, 0.8786], ["Ta", 0.7603, 0.1616, 0.6042], ["Ta", 0.0315, 0.8206, 0.5868], ["Ta", 0.1505, 0.671, 0.9085], ["O", 0.6288, 0.9873, 0.8071], ["O", 0.6771, 0.7539, 0.8235], ["Ta", 0.5643, 0.6973, 0.7061], ["O", 0.2227, 0.6894, 0.4822], ["N", 0.733, 0.6549, 0.7265], ["Ta", 0.1427, 0.3758, 0.8586], ["O", 0.5503, 0.1749, 0.7432], ["O", 0.1154, 0.1289, 0.9886], ["O", 0.629, 0.6272, 0.4557], ["O", 0.0367, 0.2941, 0.5323], ["O", 0.8041, 0.283, 0.5653], ["N", 0.9052, 0.2387, 0.9581], ["N", 0.5808, 0.874, 0.6984], ["Ta", 0.3469, 0.8036, 0.7882], ["O", 0.9127, 0.1501, 0.6319], ["O", 0.4189, 0.3445, 0.6687], ["O", 0.7566, 0.3121, 0.7931], ["Ta", 0.7552, 0.0039, 0.4982], ["Ta", 0.5889, 0.0048, 0.7504], ["O", 0.2299, 0.9423, 0.8051], ["Ta", 0.1394, 0.8744, 0.6875], ["Ta", 0.885, 0.3583, 0.5149], ["O", 0.2645, 0.2676, 0.4865], ["Ta", 0.5096, 0.9626, 0.6505], ["O", 0.2104, 0.5674, 0.9566], ["O", 0.9572, 0.0166, 0.9189], ["O", 0.7667, 0.2129, 0.4883], ["O", 0.7638, 0.2426, 0.8903], ["O", 0.5563, 0.4617, 0.5877], ["O", 0.4274, 0.9427, 0.7591], ["Ta", 0.6003, 0.8941, 0.8621], ["O", 0.1599, 0.042, 0.6571], ["O", 0.4239, 0.3632, 0.7557], ["N", 0.068, 0.9746, 0.7355], ["O", 0.0154, 0.8301, 0.6511], ["Ta", 0.361, 0.7098, 0.6208], ["O", 0.9578, 0.3283, 0.8481], ["O", 0.4494, 0.8221, 0.9789], ["N", 0.3883, 0.8783, 0.4614], ["Ta", 0.5967, 0.374, 0.7772], ["O", 0.251, 0.1694, 0.7417], ["O", 0.825, 0.5067, 0.546], ["O", 0.3626, 0.3863, 0.9838]]}, "structure_after_r2scan": {"lattice_angstrom": [[10.88, 0.0, 0.0], [0.0, 10.88, 0.0], [0.0, 0.0, 30.991]], "sites_fractional": [["Si", 0.0073, 0.0228, 0.4365], ["Si", 0.2199, 0.2216, 0.4372], ["Si", 0.9732, 0.4862, 0.4366], ["Si", 0.2837, 0.7768, 0.4418], ["Si", 0.4877, 0.9755, 0.4386], ["Si", 0.7722, 0.2609, 0.4358], ["Si", 0.5242, 0.5269, 0.4416], ["Si", 0.7156, 0.7465, 0.4416], ["Si", 0.1228, 0.3778, 0.3956], ["Si", 0.3754, 0.1225, 0.397], ["Si", 0.1254, 0.8731, 0.3989], ["Si", 0.3767, 0.6262, 0.3968], ["Si", 0.6197, 0.3722, 0.3984], ["Si", 0.876, 0.1259, 0.3896], ["Si", 0.6189, 0.8725, 0.3906], ["Si", 0.8691, 0.6386, 0.3982], ["Si", 0.0021, 0.254, 0.3493], ["Si", 0.2486, 0.9981, 0.3527], ["Si", 0.001, 0.7521, 0.3527], ["Si", 0.2516, 0.5008, 0.3523], ["Si", 0.4971, 0.2496, 0.3525], ["Si", 0.7483, 0.9981, 0.3497], ["Si", 0.4967, 0.7453, 0.3496], ["Si", 0.7487, 0.5017, 0.3537], ["Si", 0.125, 0.125, 0.3072], ["Si", 0.375, 0.375, 0.3072], ["Si", 0.125, 0.625, 0.3072], ["Si", 0.375, 0.875, 0.3072], ["Si", 0.625, 0.125, 0.3072], ["Si", 0.875, 0.375, 0.3072], ["Si", 0.625, 0.625, 0.3072], ["Si", 0.875, 0.875, 0.3072], ["Si", 0.0, 0.0, 0.2633], ["Si", 0.25, 0.25, 0.2633], ["Si", 0.0, 0.5, 0.2633], ["Si", 0.25, 0.75, 0.2633], ["Si", 0.5, 0.0, 0.2633], ["Si", 0.75, 0.25, 0.2633], ["Si", 0.5, 0.5, 0.2633], ["Si", 0.75, 0.75, 0.2633], ["Si", 0.125, 0.375, 0.2194], ["Si", 0.375, 0.125, 0.2194], ["Si", 0.125, 0.875, 0.2194], ["Si", 0.375, 0.625, 0.2194], ["Si", 0.625, 0.375, 0.2194], ["Si", 0.875, 0.125, 0.2194], ["Si", 0.625, 0.875, 0.2194], ["Si", 0.875, 0.625, 0.2194], ["Si", 0.0, 0.25, 0.1755], ["Si", 0.25, 0.0, 0.1755], ["Si", 0.0, 0.75, 0.1755], ["Si", 0.25, 0.5, 0.1755], ["Si", 0.5, 0.25, 0.1755], ["Si", 0.75, 0.0, 0.1755], ["Si", 0.5, 0.75, 0.1755], ["Si", 0.75, 0.5, 0.1755], ["Si", 0.125, 0.125, 0.1316], ["Si", 0.375, 0.375, 0.1316], ["Si", 0.125, 0.625, 0.1316], ["Si", 0.375, 0.875, 0.1316], ["Si", 0.625, 0.125, 0.1316], ["Si", 0.875, 0.375, 0.1316], ["Si", 0.625, 0.625, 0.1316], ["Si", 0.875, 0.875, 0.1316], ["Si", 0.006, 0.9952, 0.0894], ["Si", 0.2484, 0.2536, 0.0857], ["Si", 0.0009, 0.4979, 0.0867], ["Si", 0.25, 0.75, 0.0873], ["Si", 0.4984, 0.0038, 0.0869], ["Si", 0.7491, 0.2484, 0.0863], ["Si", 0.504, 0.4937, 0.088], ["Si", 0.7553, 0.7461, 0.0896], ["Si", 0.1195, 0.3771, 0.0393], ["Si", 0.3777, 0.1319, 0.0404], ["Si", 0.1278, 0.8757, 0.0419], ["Si", 0.3745, 0.6181, 0.0469], ["Si", 0.6248, 0.3713, 0.0392], ["Si", 0.8791, 0.1163, 0.0474], ["Si", 0.6303, 0.8731, 0.0487], ["Si", 0.8752, 0.6213, 0.0432], ["Si", 0.009, 0.2216, 0.0], ["Si", 0.2273, 0.0304, 0.9999], ["Si", 0.9764, 0.7696, 0.0019], ["Si", 0.2659, 0.492, 0.9982], ["Si", 0.4719, 0.2818, 0.993], ["Si", 0.7744, 0.971, 0.0052], ["Si", 0.5217, 0.7292, 0.0098], ["Si", 0.7324, 0.5184, 0.9977], ["Ta", 0.8071, 0.5024, 0.7041], ["Ta", 0.1586, 0.0954, 0.7858], ["O", 0.4482, 0.7096, 0.7494], ["O", 0.4192, 0.0981, 0.6775], ["O", 0.7926, 0.6994, 0.9022], ["N", 0.1314, 0.3121, 0.6158], ["N", 0.7612, 0.9422, 0.8878], ["O", 0.9457, 0.511, 0.6567], ["O", 0.0492, 0.4395, 0.9068], ["O", 0.4473, 0.8621, 0.6047], ["Ta", 0.1199, 0.5817, 0.7469], ["Ta", 0.4706, 0.3398, 0.89], ["O", 0.8985, 0.3712, 0.7299], ["Ta", 0.6447, 0.6158, 0.9203], ["N", 0.5353, 0.4941, 0.8966], ["O", 0.7322, 0.5325, 0.6419], ["Ta", 0.904, 0.8325, 0.9134], ["O", 0.8549, 0.5436, 0.8267], ["O", 0.3855, 0.6533, 0.5665], ["O", 0.1583, 0.4624, 0.7034], ["O", 0.7537, 0.0378, 0.5582], ["Ta", 0.9064, 0.407, 0.7924], ["O", 0.1762, 0.2226, 0.8241], ["N", 0.6438, 0.4246, 0.7103], ["O", 0.178, 0.7965, 0.612], ["O", 0.0401, 0.5582, 0.5877], ["O", 0.1235, 0.7064, 0.7028], ["Ta", 0.1208, 0.4692, 0.6416], ["O", 0.3212, 0.8439, 0.6739], ["O", 0.0093, 0.9963, 0.5783], ["N", 0.9103, 0.998, 0.4775], ["Ta", 0.8625, 0.5709, 0.6001], ["O", 0.5559, 0.7649, 0.9047], ["O", 0.2191, 0.6872, 0.7807], ["O", 0.2333, 0.4787, 0.5409], ["N", 0.2744, 0.7771, 0.9008], ["O", 0.8914, 0.808, 0.7852], ["Ta", 0.9213, 0.9589, 0.7603], ["O", 0.9446, 0.5848, 0.751], ["N", 0.4852, 0.9937, 0.887], ["O", 0.6507, 0.2843, 0.6324], ["Ta", 0.7762, 0.6635, 0.7895], ["O", 0.4756, 0.4847, 0.4908], ["O", 0.193, 0.5584, 0.8582], ["O", 0.7764, 0.0125, 0.733], ["O", 0.6289, 0.0445, 0.6296], ["O", 0.1156, 0.1212, 0.4501], ["O", 0.2582, 0.5631, 0.6301], ["O", 0.0973, 0.4441, 0.7927], ["Ta", 0.5691, 0.429, 0.6512], ["O", 0.1976, 0.1282, 0.5656], ["O", 0.729, 0.8277, 0.4858], ["N", 0.8663, 0.3786, 0.4519], ["Ta", 0.1217, 0.6109, 0.5212], ["N", 0.8643, 0.8623, 0.9797], ["O", 0.2861, 0.994, 0.9534], ["O", 0.3781, 0.3204, 0.5627], ["O", 0.9814, 0.0776, 0.7986], ["O", 0.8567, 0.738, 0.5956], ["Ta", 0.3955, 0.2413, 0.7166], ["Ta", 0.4225, 0.4883, 0.5484], ["O", 0.5316, 0.3038, 0.834], ["O", 0.721, 0.0655, 0.9671], ["Ta", 0.8836, 0.3666, 0.9131], ["O", 0.5954, 0.039, 0.4691], ["O", 0.2979, 0.3488, 0.8827], ["N", 0.4886, 0.628, 0.657], ["Ta", 0.2159, 0.2861, 0.5434], ["O", 0.0282, 0.724, 0.954], ["N", 0.7783, 0.4791, 0.9453], ["Ta", 0.08, 0.1353, 0.6133], ["O", 0.5122, 0.2505, 0.9426], ["O", 0.442, 0.8013, 0.8317], ["O", 0.6261, 0.5311, 0.7943], ["O", 0.0389, 0.7596, 0.5367], ["N", 0.013, 0.5213, 0.4892], ["N", 0.6194, 0.6289, 0.9823], ["Ta", 0.8156, 0.0944, 0.9171], ["Ta", 0.393, 0.8847, 0.9243], ["O", 0.0251, 0.7634, 0.8772], ["Ta", 0.7514, 0.1581, 0.6042], ["Ta", 0.0164, 0.8331, 0.5913], ["Ta", 0.1542, 0.6629, 0.9074], ["O", 0.636, 0.9921, 0.806], ["O", 0.6727, 0.7557, 0.821], ["Ta", 0.5647, 0.7054, 0.7068], ["O", 0.222, 0.6876, 0.4805], ["N", 0.7311, 0.6621, 0.7265], ["Ta", 0.1427, 0.3933, 0.8555], ["O", 0.5533, 0.1814, 0.7428], ["O", 0.1221, 0.1303, 0.9872], ["O", 0.6289, 0.6282, 0.4538], ["O", 0.033, 0.299, 0.531], ["O", 0.7956, 0.2772, 0.5637], ["N", 0.9266, 0.2468, 0.9531], ["N", 0.5827, 0.8813, 0.6978], ["Ta", 0.3465, 0.8182, 0.7869], ["O", 0.9051, 0.1519, 0.6314], ["O", 0.4176, 0.3523, 0.6693], ["O", 0.7571, 0.3116, 0.7932], ["Ta", 0.7526, 0.0036, 0.4979], ["Ta", 0.5974, 0.0123, 0.7496], ["O", 0.2386, 0.9591, 0.8068], ["Ta", 0.1392, 0.8726, 0.6814], ["Ta", 0.8788, 0.356, 0.5156], ["O", 0.2628, 0.2706, 0.4854], ["Ta", 0.4942, 0.962, 0.6516], ["O", 0.2215, 0.5672, 0.9558], ["O", 0.9656, 0.0093, 0.916], ["O", 0.7656, 0.2102, 0.4872], ["O", 0.773, 0.2426, 0.888], ["O", 0.5479, 0.4743, 0.5881], ["O", 0.4343, 0.9522, 0.7586], ["Ta", 0.6044, 0.8952, 0.8614], ["O", 0.159, 0.0473, 0.6541], ["O", 0.4244, 0.3661, 0.7571], ["N", 0.0807, 0.9588, 0.733], ["O", 0.9853, 0.8573, 0.6539], ["Ta", 0.3579, 0.7154, 0.6241], ["O", 0.964, 0.3305, 0.8462], ["O", 0.4474, 0.82, 0.9776], ["N", 0.3869, 0.8768, 0.4587], ["Ta", 0.5959, 0.3739, 0.7805], ["O", 0.2471, 0.1771, 0.7393], ["O", 0.8199, 0.5031, 0.5472], ["O", 0.3659, 0.3865, 0.9833]]}, "definitions": "The barrier for holes is the channel's valence edge less the insulator's, and that for electrons is the insulator's conduction edge less the channel's. By our own rule, the glass's valence edge passes over one filled level for every 20 anions, which in oxides usually puts it 0.2 to 0.7 eV under the highest, and with nitrogen can put it further. Its conduction edge passes over up to as many empty levels that are spread over fewer than ten atoms.", "run_times": ["r²SCAN and HSE06 on the channel's crystal in our DFT code (8 atoms): 26 s on 16 vCPUs (Intel Xeon).", "melt, quench and vibrations of the glass with PET-MAD, 6 runs (98 atoms): 875 to 1,927 s each on 4 vCPUs (AMD EPYC, Intel Xeon).", "r²SCAN relaxation of the glass in our DFT code, 6 runs (98 atoms): 231 to 606 s each on 16 vCPUs (AMD EPYC, Intel Xeon).", "levels of the glass in our DFT code, once with HSE06 and twice with dielectric-dependent PBE0, 6 runs (98 atoms): 158 to 317 s each on 16 vCPUs (AMD EPYC).", "melt and quench of the insulator on the channel with PET-MAD, 10 runs (214 atoms): 922 to 1,298 s each on 16 vCPUs (AMD EPYC).", "r²SCAN relaxation of the stack in our DFT code, 10 runs (214 atoms): 114 to 263 s each on 16 vCPUs (AMD EPYC, Intel Xeon)."]}